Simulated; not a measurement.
{"formula": "Sb3As2", "space_group": "R-3m", "property": "Bader charges", "method": {"name": "r²SCAN+rVV10, with Bader's analysis of the density", "program": "our DFT code", "known_error": "In our tests on over 100 crystals, our DFT code's and VASP's mean charges of an element differed by 0.01 e in the median, and by about 0.3 e at most, in perchlorates, where our DFT code's match a calculation with all the electrons."}, "notes": ["Sites are numbered by element in the order of the structure's list, and are given only where an element's atoms differ by 0.05 e or more.", "A Bader charge is not an oxidation state: in a salt it's usually smaller, and in an alloy it also counts how the atoms share the space.", "Our own script averages the atoms' charges, and gives any maximum of the density on a bond between two like atoms of a non-metal or metalloid to those atoms.", "Electrons between the atoms, as in an electride, count as an atom's unless the density has a maximum there.", "The values leave out spin–orbit coupling."], "values": {"mean_charges_e": {"Sb": 0.25, "As": -0.38}, "charges_of_unlike_sites_e": {"Sb1": 0.4, "Sb2": 0.18}, "mean_basin_volumes_Å3": {"Sb": 26.0, "As": 23.6}}, "structure": {"cell": {"a": 4.126, "c": 25.455}, "sites": [["Sb", "3a", 0, 0, 0], ["Sb", "6c", 0, 0, 0.2027], ["As", "6c", 0, 0, 0.3976]], "relaxed_in": "r²SCAN+rVV10", "starting_structure": "a calculated one from the Alexandria database"}, "ground_state": {"method": "r²SCAN+rVV10", "program": "our DFT code", "energy_above_hull_meV_per_atom": 78, "magnetic_order": "none"}, "run_times": {"this_property": ["Our DFT code, r²SCAN+rVV10 single point with Bader charges (5 atoms, 722 k-points): 18 s on 4 vCPUs (AMD EPYC)."]}}